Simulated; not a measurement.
{"formula": "MgTe", "space_group": "F-43m", "property": "point defect", "of": {"defect": "interstitial Mg"}, "method": {"name": "r²SCAN+rVV10 supercell at one k-point, searched from several starting structures in PBEsol, corrected for its size, and set against HSE06's band edges", "program": "VASP 6.6.1, with our DFT code for the band edges and the permittivity, and pydefect 0.10.1 for the correction", "known_error": "This sort of defect wasn't checked systematically, but donors' levels deeper than 0.1 eV were 0.4 eV from measured ones on average, and anion vacancies' 0.6 eV; formation energies were 0.5 eV off for Schottky and Frenkel pairs, nearly all in halides, and a like calculation of neutral oxygen vacancies was 0.8 eV off."}, "notes": ["Charges from +2 to −2 were calculated, in a supercell of 54 atoms whose images lie 13.7 Å apart. There, at one mean-value k-point, away from Γ, VASP relaxed 15 defect structures with PBEsol, and then, with r²SCAN+rVV10, the best at each charge that the defect held. A relaxation stops, often at its first step in the second functional, once it is predicted to gain under 4 meV more in the first or 8 meV in the second, and that gain is counted. One that runs out of steps may have up to 50 meV left. The size correction (after Kumagai and Oba) uses a static permittivity of 7.2.", "The remaining notes are on the crystal's structure and ground state.", "The gap in r²SCAN+rVV10 is typically 20 to 30% too narrow, by our tests.", "With spin–orbit coupling a gap in r²SCAN+rVV10 is usually too narrow, so it needn't be nearer the real one than the gap without."], "caution": "Some of these results are doubtful; see the notes after them.", "values": {"host_band_gap_eV": 3.33, "stable_charges": [2, 1, 0], "further_charges_may_be_stable": true, "transition_levels": [{"charges": "+2/+1", "above_valence_band_eV": 2.47, "below_conduction_band_eV": 0.86}, {"charges": "+1/0", "above_valence_band_eV": 2.77, "below_conduction_band_eV": 0.56}], "formation_energy_with_fermi_level_at_valence_band_top_eV": {"+2": -2.52, "+1": -0.04, "0": 2.72}, "formation_energy_with_fermi_level_in_mid_gap_eV": 0.81, "growth_for_these_energies": {"favours_the_defect": "most", "chemical_potentials_from_elements_at_0_K_eV": {"Mg": 0.0}, "in_equilibrium_with": ["elemental Mg"]}, "opposite_growth": {"chemical_potentials_from_elements_at_0_K_eV": {"Mg": -1.97}, "in_equilibrium_with": ["solid MgTe₂ from the Materials Project"], "adds_to_formation_energy_eV": 1.97}, "unpaired_electrons": {"+2": 0, "+1": 1, "0": 0}, "capture_of_a_carrier": {"charge_before": 1, "captures": "hole", "zero_phonon_line_eV": 2.47, "relaxation_energy_eV": 0.78, "mean_phonon_energy_meV": null, "huang_rhys_factor": null, "classical_barrier_to_nonradiative_capture_eV": null, "emission_peak_if_radiative_eV": 1.7, "emission_width_at_300_K_eV": 0.48}}, "structure": {"cell": {"a": 6.441}, "sites": [["Mg", "4a", 0, 0, 0], ["Te", "4c", 0.25, 0.25, 0.25]], "relaxed_in": "r²SCAN+rVV10", "starting_structure": "a calculated one from the Open Quantum Materials Database"}, "ground_state": {"method": "r²SCAN+rVV10", "program": "our DFT code", "energy_above_hull_meV_per_atom": 0, "magnetic_order": "none"}, "notes_on_the_results": {"notes": ["Aligned by the mean electrostatic potential, HSE06's valence-band top lies 0.27 eV below r²SCAN+rVV10's, and its conduction-band bottom 0.02 eV below r²SCAN+rVV10's, whose gap is 3.08 eV with the supercell's settings. These values leave out spin–orbit coupling, which narrows the ground state's gap by 0.26 eV. Unless it is said below, a deep level stays put while those edges move, so its depth changes by that edge's shift.", "At a charge of +2, it has 4 Te at 2.77 Å and 2 Mg at 3.38 Å. At a charge of +1, with one unpaired electron and 49% of the atoms' spin on one Mg, it has 4 Mg at 3.00 Å and 6 Te at 3.09 to 3.30 Å. At a charge of 0, it has 4 Mg at 2.88 to 2.95 Å and 6 Te at 3.13 to 3.39 Å. At a charge of −1, with one unpaired electron and 37% of the atoms' spin on one Mg, it has 3 Te at 2.79 to 2.96 Å and 4 Mg at 3.23 to 3.25 Å, and one Mg atom has moved 1.8 Å away from it.", "At a charge of +1 the defect can capture a hole from the valence-band top, which frees 2.47 eV. The atoms then rearrange, by 14.5 amu^½ Å in mass-weighted distance, and give 0.78 eV to phonons, so the emission peaks at 1.70 eV. Of that relaxation, 0.13 eV is the correction for the cell's size, mostly for the ions' polarisation beyond it. The motion and its forces are only those within the cell. An atom moves by 1.5 Å or more, so that distance is too long if a like site lies nearer. By the forces that set off that motion, the phonons' mean energy is 15 meV, and so the Huang–Rhys factor is 51. That makes the band 0.25 eV wide at half its height in the cold, and 0.48 eV at 300 K. The two states' parabolas cross 0.93 eV up, which is the classical barrier to capture without light. Any error in HSE06's gap passes into these energies. One pair of parabolas doesn't describe so long a move, so the phonons' energy, the Huang–Rhys factor and the barrier can't be trusted. In our tests in GaN, this method's emission peaks were 0.15 to 0.9 eV too low.", "At a charge of −1 the defect has more electrons than its kind usually holds. The extra electrons may be trapped on the host's atoms beside it, and no run shows whether they would be lower if trapped far away.", "A charge more negative than 0 would be unusual for this defect, and isn't counted. Whether a charge more negative than 0 is stable isn't known, since that turns on an energy that this method can't give.", "These numbers aren't settled, and are only for information. With the Fermi level at the valence-band top, the formation energy came out at 6.04 eV at a charge of −1 and 9.76 eV at −2. Counted from the valence-band top, the runs put the level (0/−1) at 3.32 eV.", "With the Fermi level less than 1.26 eV above the valence-band top its energy is below zero, so it would form until it had pushed the Fermi level back.", "Only the nearest neighbours are listed, so longer bonds may be left out. HSE06 often makes so wide a gap too narrow, by a few tenths of an eV or, in the widest, by over 2 eV, so levels may lie further from one edge or both than is given, and one just inside the true gap may be missed. The edges' error also passes into the formation energies of charged states, and of those with a shallow or localised carrier."]}, "run_times": {"this_property": ["Our DFT code, r²SCAN single point, 2 runs (2 atoms): 3 s (5×5×5 k-mesh) and 4 s (8×8×8 k-mesh) on 4 vCPUs (Intel Xeon).", "Our DFT code, r²SCAN single point with band energies, 3 runs (2 atoms): from 3 s (5×5×5 k-mesh, bands at 11 k-points) to 6 s (7×7×7 k-mesh, bands at 4 k-points) on 4 vCPUs, summing to 13 s.", "Our DFT code, HSE06 single point (2 atoms, 4×4×4 k-mesh): 6 s on 16 vCPUs (AMD EPYC).", "Our DFT code, r²SCAN DFPT Γ-point phonons, permittivity and Born charges with their ground state (2 atoms, 5×5×5 k-mesh, further k-points of its own for the field's response): 11 s on 4 vCPUs (AMD EPYC).", "pydefect, finite-size charge corrections, 17 runs: 2 to 3 s each on 4 vCPUs, summing to 37 s.", "Its runs, timed or not, include those on the perfect crystal, and any on an element, but not those behind its hull of competing phases."]}}